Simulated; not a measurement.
{"formula": "MnGeS4", "space_group": "C2/m", "property": "effective masses", "method": {"name": "r²SCAN+rVV10 without spin–orbit coupling or phonons, as the bare bands' conductivity masses, averaged over each edge's carriers at 300 K", "program": "The DFT code and BoltzTraP2 26.3.1", "known_error": "We have no test on magnets, whose masses depend strongly on the functional."}, "notes": ["The layers lie in the bc plane.", "A carrier's mass is the harmonic mean over directions.", "The distance to the next band is the least at one k-point, among the states within 0.1 eV of the edge.", "The moments are held in their order, which a real crystal may have lost at 300 K. Another order, even of nearly the same energy, can halve or double a heavy mass.", "The remaining notes are on the crystal's structure and ground state.", "Without a U, the gap in r²SCAN+rVV10 of a compound with moments on an open d shell can be several times too narrow.", "r²SCAN+rVV10 can choose the wrong magnetic order, or give one to a crystal that really has none."], "caution": "Some of these results are doubtful; see the notes after them.", "structure": {"cell": {"a": 12.874, "b": 3.387, "c": 5.877, "beta": 116.56}, "sites": [["Mn", "2a", 0, 0, 0], ["Ge", "2d", 0, 0.5, 0.5], ["S", "4i", 0.1171, 0, 0.4422], ["S", "4i", 0.3849, 0, 0.0488]], "relaxed_in": "r²SCAN+rVV10", "starting_structure": "a calculated one from the Alexandria database"}, "values": {"electron_mass_mₑ": 0.78, "electron_masses_by_direction_mₑ": {"along c": 0.47, "along b": 0.64, "normal to the bc plane": 6.1}, "electron_mass_within_layers_mₑ": 0.54, "electron_density_of_states_mass_mₑ": 1.6, "effective_density_of_conduction_states_at_300_K_per_cm3": 5.3e+19, "distance_to_the_next_conduction_band_of_its_spin_eV": 0.64, "hole_mass_mₑ": 0.86, "hole_masses_by_direction_mₑ": {"at 2° from the normal to the bc plane": 0.34, "along b": 3.1, "at 2° from c": 3.9}, "hole_mass_within_layers_mₑ": 3.4, "hole_density_of_states_mass_mₑ": 2.9, "effective_density_of_valence_states_at_300_K_per_cm3": 1.2e+20, "distance_to_the_next_valence_band_of_its_spin_eV": 0.08}, "ground_state": {"method": "r²SCAN+rVV10", "program": "dft", "energy_above_hull_meV_per_atom": 58, "magnetic_order": "antiferromagnetic"}, "notes_on_the_results": {"notes": ["The gap of these bands, 0.38 eV, is well under HSE06's, 0.92, but HSE06 can overstate the gaps of such compounds, so either may be the nearer.", "The real crystal may be a metal, without these band edges.", "The magnetic cell is twice as large as the crystal's primitive cell. That folds the bands, so the next band can be the same one, brought from another wavevector."]}, "run_times": {"this_property": ["r²SCAN+rVV10 single point with band energies, 7 runs (12 atoms, 480 k-points, spin-polarised): from 12 s (bands at 1 k-point) to 27 s (bands at 74 k-points) on 16 vCPUs (AMD EPYC), summing to 2.4 min.", "BoltzTraP2, band interpolation and Boltzmann transport (12 atoms, 12 bands, 607 irreducible k-points): 43 s on 4 vCPUs (AMD EPYC).", "Together these used 42 vCPU-minutes."]}}